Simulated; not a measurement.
{"formula": "Cs2KMoBr6", "space_group": "Fm-3m", "property": "effective masses", "method": {"name": "r²SCAN+U+rVV10 without spin–orbit coupling or phonons, as the bare bands' conductivity masses, averaged over each edge's carriers at 300 K", "program": "The DFT code and BoltzTraP2 26.3.1", "known_error": "We have no test on magnets, whose masses depend strongly on the functional and the U."}, "notes": ["The distance to the next band is the least at one k-point, among the states within 0.1 eV of the edge.", "The masses are averaged over magnetic domains.", "The moments are held in their order, which a real crystal may have lost at 300 K. Another order, even of nearly the same energy, can halve or double a heavy mass.", "These masses can depend strongly on the U, and with the same U two codes differed by a quarter in one of our tests. Real carriers in such a crystal may hop as small polarons, which are left out.", "The remaining notes are on the crystal's structure and ground state.", "r²SCAN+U+rVV10 can choose the wrong magnetic order, or give one to a crystal that really has none."], "caution": "The crystal's structure or ground state is in some doubt; see the notes after the results.", "structure": {"cell": {"a": 11.309}, "sites": [["Cs", "8c", 0.25, 0.25, 0.25], ["K", "4a", 0, 0, 0], ["Mo", "4b", 0.5, 0.5, 0.5], ["Br", "24e", 0.2693, 0, 0]], "relaxed_in": "r²SCAN+U+rVV10 (U = 2.7 eV on Mo)", "starting_structure": "a calculated one from the Materials Project"}, "values": {"electron_mass_mₑ": 1.0, "electron_density_of_states_mass_mₑ": 1.3, "effective_density_of_conduction_states_at_300_K_per_cm3": 3.8e+19, "distance_to_the_next_conduction_band_of_its_spin_eV": 0.14, "hole_mass_mₑ": 2.8, "hole_density_of_states_mass_mₑ": 3.5, "effective_density_of_valence_states_at_300_K_per_cm3": 1.7e+20, "distance_to_the_next_valence_band_of_its_spin_eV": 0.08}, "ground_state": {"method": "r²SCAN+U+rVV10", "program": "dft", "energy_above_hull_meV_per_atom": 15, "magnetic_order": "antiferromagnetic"}, "notes_on_the_results": {"notes": ["The magnetic cell is twice as large as the crystal's primitive cell. That folds the bands, so the next band can be the same one, brought from another wavevector.", "The remaining notes are on the crystal's structure and ground state.", "The spins lie 8.0 Å or more apart and hardly couple, so they would be paramagnetic at all but the lowest temperatures.", "The gap in r²SCAN+U+rVV10 may be too narrow, but a U on Mo or W can also open a gap in a crystal that is really a metal."]}, "run_times": {"this_property": ["r²SCAN+U+rVV10 single point with band energies, 6 runs (20 atoms, 64 k-points, spin-polarised): from 19 s (bands at 16 k-points) to 8.5 min (bands at 320 k-points) on 16 vCPUs (Intel Xeon), summing to 14 min.", "BoltzTraP2, band interpolation and Boltzmann transport (20 atoms, 18 bands, 230 irreducible k-points): 3 s on 4 vCPUs (AMD EPYC).", "Together these used 3.8 vCPU-hours."]}}